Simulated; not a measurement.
{"formula": "AgZnSn", "space_group": "C2/m", "property": "orbital make-up of the electronic states", "method": {"name": "r²SCAN, with Löwdin's projections of the states", "program": "our DFT code", "known_error": "In our tests on 61 crystals, our DFT code and VASP agreed within 0.05 eV on a centre and 1 point on a share nine times in ten, but another choice of orbitals often changes a share by 10 to 60% of itself, and typically moves a centre by 0.1 eV, or by 0.3 for an early metal's d and 0.7 for a metal's p."}, "notes": ["Our DFT code projects the states on free atoms' orbitals, made orthogonal by Löwdin's method, and our own script averages over energy, so counts and shares are approximate.", "A shell's centre is the mean energy of the middle 80% of its filled states, over all its element's atoms, and its marks are the means around their 10% and 90% points. Its count includes its share of the bonds, so a formally empty shell has one too.", "In our tests against measurement (in arXiv:1505.05245 and arXiv:2007.11150), r²SCAN put the d states of Zn and Cd 1.6 to 3.2 eV too high.", "Energies are from the Fermi level, and states are counted down to −12 eV, or −17 for Zn 3d, Sn 5s and Sn 5p. A shell may have gaps between its marks, so its centre is a mean and needn't be a level. Weight in a distant band can pull a mark far out, and the centre too.", "Densities of states are of both spins, and are converged to about 5%, except beside narrow peaks and in dips. Those at the Fermi level are averaged over about 0.1 eV, so beside a steep edge they take in its tail.", "The rest of the states lies in shells that aren't named, such as most elements' outer s, or in no orbital, as between the atoms. Most metals' empty p shells aren't projected on, so their neighbours' counts and shares take in part of that weight.", "These states are calculated without spin–orbit coupling, which would split Sn 5p.", "The remaining notes are on the crystal's structure and ground state.", "r²SCAN puts grey tin, the reference for Sn, about 0.1 eV per atom too far below white tin, the metal (against the real difference in Mehl et al., arXiv:2010.07168). So a metal's formation energy can be about 0.1 eV too high for each Sn atom, as our fit to measured intermetallics also finds, with a wide scatter. That changes its energy above the hull only where elemental Sn is a competing phase."], "values": {"filled_shells": {"Ag 4d": {"electrons_per_atom": 9.8, "centre_eV": -5.3, "lower_mark_eV": -6.5, "upper_mark_eV": -4.2}, "Zn 3d": {"electrons_per_atom": 10.0, "centre_eV": -7.84, "lower_mark_eV": -8.2, "upper_mark_eV": -7.3}, "Sn 5s": {"electrons_per_atom": 1.7, "centre_eV": -7.14, "lower_mark_eV": -10.0, "upper_mark_eV": -2.0}, "Sn 5p": {"electrons_per_atom": 3.0, "centre_eV": -3.29, "lower_mark_eV": -7.5, "upper_mark_eV": -0.7}}, "states_at_the_fermi_level_per_eV_per_atom": 0.29, "mean_states_per_eV_per_atom_in_ranges_from_the_fermi_level": {"−1.5 to 0 eV": 0.33, "−0.3 to 0 eV": 0.27, "0 to 0.3 eV": 0.29, "0 to 1.5 eV": 0.33}, "shares_at_the_fermi_level_percent": {"Sn 5p": 48, "Sn 5s": 10, "Ag 4d": 5, "Zn 3d": 1, "the rest": 37}, "states_at_the_fermi_level_per_eV_per_atom_of_its_element": {"Ag 4d": 0.04, "Zn 3d": 0.008, "Sn 5s": 0.087, "Sn 5p": 0.41}}, "structure": {"cell": {"a": 9.062, "b": 4.215, "c": 6.637, "beta": 107.83}, "sites": [["Ag", "4i", 0.1181, 0, 0.4086], ["Zn", "4i", 0.3983, 0, 0.3096], ["Sn", "4i", 0.327, 0, 0.8598]], "relaxed_in": "r²SCAN", "starting_structure": "a calculated one from the Alexandria database"}, "ground_state": {"method": "r²SCAN", "program": "our DFT code", "energy_above_hull_meV_per_atom": 127, "magnetic_order": "none"}, "notes_on_the_results": {"notes": ["Within 1.5 eV of the Fermi level the density of states, per eV and atom and averaged over about 0.1 eV, is highest (0.41) at +1.30 eV. Within 1.5 eV of the Fermi level it is lowest (0.27) at +0.65 eV."]}, "run_times": {"this_property": ["Our DFT code, r²SCAN single point with density of states (6 atoms, 486 k-points, 3,179-point k-mesh for the density of states): 53 s on 16 vCPUs (Intel Xeon)."]}}